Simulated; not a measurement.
{"formula": "PdPtAu4", "space_group": "Amm2", "property": "optical response and colour of a metal", "method": {"name": "r²SCAN", "program": "dft", "known_error": "In our tests on 21 metals, its reflectance near 633 nm missed the measured one by 4 percentage points in the median, but by 19 to 28 in copper, TiN and AuAl₂, and in an earlier test by 38 in VN."}, "notes": ["The spectrum is that of independent particles, without local fields or spin–orbit coupling. The free electrons' damping isn't calculated, but taken as 0.1 eV. The transitions between bands are smeared by 0.1 eV, and their lifetimes, which would smooth peaks and dips, are left out.", "A reflectance is a flat surface's at normal incidence, and the colour is that of its mirror reflection in daylight. They and ε are means over polarisations. The film is free-standing and has that mean ε, and the sunlight is AM1.5G. The sphere is far smaller than the wavelength, and a value for a range is a mean over photon energy.", "r²SCAN puts the filled d bands of Au too high, so any transitions from them begin too low, in a true metal by some tenths of an eV.", "The lowest plasmon is taken as the first energy at which ε₁ rises through zero with an ε₂ under 2, or under 5 if that zero is sharp. The strongest peak of energy loss can lie far higher. Over 8 eV ε₁ often grazes zero, so the plasmon can be many eV wide, and another zero could have counted. Its energy hasn't been tested against measurement."], "structure": {"cell": {"a": 4.807, "b": 2.854, "c": 14.608}, "sites": [["Pd", "2a", 0, 0, 0], ["Pt", "2b", 0.5, 0, 0.2206], ["Au", "2a", 0, 0, 0.3346], ["Au", "2a", 0, 0, 0.6663], ["Au", "2b", 0.5, 0, 0.5548], ["Au", "2b", 0.5, 0, 0.8874]], "relaxed_in": "r²SCAN", "starting_structure": "a calculated one from the Alexandria database"}, "values": {"unscreened_plasma_energy_of_free_electrons_eV": 6.42, "least_unscreened_plasma_energy_over_polarisations_eV": 6.12, "polarisation_of_plasmon_and_onset": "none, as they are those of the mean ε", "lowest_plasmon_eV": 22.8, "interband_onset_eV": null, "reflectance_percent": {"450 nm": 50, "550 nm": 58, "633 nm": 62, "650 nm": 63}, "permittivity_at_633_nm": {"ε1": -8.0, "ε2": 15}, "interband_ε2": {"0.5 eV": 34, "0.75 eV": 27, "1 eV": 27, "1.25 eV": 25, "1.5 eV": 21, "2 eV": 15, "3 eV": 11, "5 eV": 5.2}, "plasmonic_quality_−ε1/ε2_at_633_nm": 0.52, "colour_CIELAB": {"L*": 81, "a*": 1, "b*": 7, "C*": 7}, "sunlight_absorbed_by_an_opaque_piece_percent": 34, "daylight_through_a_10_nm_film_percent": 30, "width_of_hyperbolic_range_eV": 0.0, "absorption_of_a_small_sphere_in_water_um2_per_um3": {"400 to 700 nm": 21, "700 to 1350 nm": 4.9}, "mean_interband_ε2_from_800_to_2500_nm": 26}, "ground_state": {"method": "r²SCAN", "program": "dft", "energy_above_hull_meV_per_atom": 52, "magnetic_order": "none"}, "notes_on_the_results": {"notes": ["The free electrons' plasma energy is 6.42 eV (6.1 along a, 6.7 along b and 6.4 along c). The mean ε₁ first rises through zero at 5.45 eV, but with an ε₂ of 4.8 that is too damped to count as a plasmon. With such a loss a zero counts only if its width is under a fifth of its energy, and this one's width is more than that energy. The lowest zero that is sharp, or has little loss, is the plasmon at 22.80 eV.", "The mean ε₂ of the transitions between bands is already over 1 at 0.3 eV, the lowest energy that is looked at, so no onset is given. A clear window, in which it stays under 1 just above the plasmon, is looked for only where the plasmon lies under 5 eV.", "At 633 nm, depending on the polarisation, it reflects 60% along a, 62% along b and 65% along c, a contrast of 5 points.", "The absorption of a small sphere of it in water has no strong, clear peak between 0.5 and 5 eV, but rises to 77 μm² per μm³ by 5 eV. The sphere's plasmon needs ε₁ near −3.5 and a small ε₂.", "From 5.23 eV to 5.64 eV, ε₁ is negative for one polarisation and positive for another. But to count as hyperbolic it has to be larger in size than ε₂ in both, and no such range is 0.05 eV wide. Within that stretch it comes nearest at 5.45 eV, where ε is 0.02 + 4.6i along a, −0.27 + 4.8i along b and 0.27 + 4.9i along c."]}, "run_times": {"this_property": ["r²SCAN single point with independent-particle optics (6 atoms, 540 k-points, 270-point k-mesh for the optics, 100 bands, k·p interpolation between the k-points): 85 s on 4 vCPUs (AMD EPYC)."]}}